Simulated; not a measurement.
{"formula": "La2Pd4AuGe3", "space_group": "P-4m2", "property": "relaxed structure and formation energy", "method": {"name": "r²SCAN", "program": "dft", "known_error": "On alloys and other crystals with few anions or none in our tests, it missed measured formation enthalpies by 0.05 eV per atom and volumes by 1.5% on average. Its competing phases and elements may have used any of our builds. Put on one zero, their energies agreed within 0.13 meV per atom in nine of ten, but about one magnetic run in fifty ended in another state."}, "notes": ["A learned potential took the relaxation's first steps, and DFT finished it. No distortion of lower symmetry was looked for, except any that an order of spins or orbitals brings, so the crystal may be unstable against one.", "The values with spin–orbit coupling rest on a further run, with no atom moved. All the others leave it out.", "The hull is built from a list of measured and predicted phases of these elements, in the same method. Most of those were relaxed by a learned potential and then loosely by DFT, which in a few left the potential's cell as it was.", "In our tests the cohesive energies of 22 transition metals missed by 0.4 eV per atom on average, and a compound carries its elements' errors in proportion.", "The states at the Fermi level are averaged over about 0.1 eV.", "A label such as Pd1 counts that element's sites, in the structure's order.", "The formation energy is relative to double hcp La, fcc Pd (ferromagnetic in r²SCAN, unlike the real metal; the moments lower that metal by about 10 meV per Pd atom), fcc Au and diamond Ge.", "Our list of phases has no other structure of this formula, so none was compared."], "values": {"formation_energy_eV_per_atom": -0.814, "energy_above_hull_meV_per_atom": 42, "cohesive_energy_eV_per_atom": 4.75, "band_gap_eV": 0.0, "states_at_fermi_level_per_eV_per_atom": 0.58, "unenhanced_sommerfeld_coefficient_mJ_per_K2_per_mol_of_atoms": 1.36, "density_g_per_cm3": 9.33, "volume_Å3_per_atom": 19.9, "magnetic_order": "none", "formation_energy_with_spin_orbit_eV_per_atom": -0.815, "band_gap_with_spin_orbit_eV": 0.0, "states_at_fermi_level_with_spin_orbit_per_eV_per_atom": 0.58, "dimensions_of_bonding": 3, "is_polar": false, "nearest_neighbours_Å": {"Pd–Ge": 2.43, "Pd–Au": 2.65, "La–Pd": 3.27}, "neighbours": {"La": "8 Pd (4 at 3.27 and 4 at 3.43 Å), 2 Au at 3.34 Å and 6 Ge (2 at 3.34 and 4 at 3.40 Å) [1 more Ge at 3.89 Å]", "Pd1 and Pd2": "4 Ge at 2.53 Å, 4 Pd at 3.10 Å and 4 La at 3.43 Å", "Pd3": "3 Ge (1 at 2.43 and 2 at 2.65 Å), 2 Au at 2.65 Å and 4 La at 3.27 Å", "Au": "4 Pd at 2.65 Å, 4 Ge at 3.10 Å and 4 La at 3.34 Å [distorted cuboctahedron]", "Ge1": "4 Pd at 2.65 Å, 4 Au at 3.10 Å and 4 La at 3.34 Å [distorted cuboctahedron]", "Ge2": "5 Pd (1 at 2.43 and 4 at 2.53 Å) and 4 La at 3.40 Å [1 more La at 3.89 Å]"}, "shortest_distances_of_other_pairs_Å": {"Ge–Ge": 3.99}, "lowest_mixture_of_other_formulas": [{"formula": "LaPd3Ge2", "space_group": "C2/m", "share_of_atoms": 0.6, "formation_energy_eV_per_atom": -0.835, "structure_is_from": "Alexandria"}, {"formula": "La2Pd3Ge3", "space_group": "Pmmn", "share_of_atoms": 0.267, "formation_energy_eV_per_atom": -0.944, "structure_is_by_analogy": true}, {"formula": "LaAu3", "space_group": "P2_1/m", "share_of_atoms": 0.133, "formation_energy_eV_per_atom": -0.774, "structure_is_from": "our own calculations"}], "energy_above_that_mixture_meV_per_atom": 42}, "structure": {"cell": {"a": 4.39, "c": 10.323}, "sites": [["La", "2g", 0, 0.5, 0.2557], ["Pd", "1a", 0, 0, 0], ["Pd", "1b", 0.5, 0.5, 0], ["Pd", "2g", 0, 0.5, 0.6435], ["Au", "1c", 0.5, 0.5, 0.5], ["Ge", "1d", 0, 0, 0.5], ["Ge", "2g", 0, 0.5, 0.8788]], "relaxed_in": "r²SCAN", "before_relaxation": {"source": "a calculated one from the Alexandria database", "space_group": "P-4m2", "cell": {"a": 4.385, "c": 10.53}, "sites": [["La", "2g", 0, 0.5, 0.2558], ["Pd", "1a", 0, 0, 0], ["Pd", "1b", 0.5, 0.5, 0], ["Pd", "2g", 0, 0.5, 0.647], ["Au", "1c", 0.5, 0.5, 0.5], ["Ge", "1d", 0, 0, 0.5], ["Ge", "2g", 0, 0.5, 0.8791]]}}, "notes_on_the_results": {"notes": ["No lower state came from starting with parallel or opposed spins."]}, "run_times": {"relaxation_and_ground_state": ["The learned potential PET-MAD, first guess at the structure, which DFT may not use (10 atoms): 8 s on 4 vCPUs (Intel Xeon).", "r²SCAN single point, 9 runs (10 atoms): from 13 s (196 k-points, light settings) to 28 s (432 k-points) on 4 vCPUs (AMD EPYC), summing to 3.0 min.", "r²SCAN single point, 3 runs (20 atoms, spin-polarised, light settings): from 19 s (98 k-points) to 49 s (128 k-points) on 16 vCPUs (AMD EPYC), summing to 93 s.", "r²SCAN relaxation (10 atoms, 196 k-points, 6 steps): 13 s on 16 vCPUs (AMD EPYC).", "r²SCAN single point with band energies (10 atoms, 256 k-points, bands at 115 k-points): 13 s on 16 vCPUs (AMD EPYC).", "r²SCAN single point with density of states (10 atoms, 147 k-points, 1,176-point k-mesh for the density of states): 12 s on 16 vCPUs (AMD EPYC).", "r²SCAN+SOC single point with density of states (10 atoms, 147 k-points, 1,176-point k-mesh for the density of states): 41 s on 16 vCPUs (AMD EPYC).", "Together these used 59 vCPU-minutes."]}}